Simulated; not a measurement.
{"formula": "C6H13Cl2NO", "space_group": "P-1", "property": "orbital make-up of the electronic states", "method": {"name": "r²SCAN+rVV10, with Löwdin's projections of the states", "program": "our DFT code", "known_error": "In our tests on 61 crystals, our DFT code and VASP agreed within 0.05 eV on a centre and 1 point on a share nine times in ten, but another choice of orbitals often changes a share by 10 to 60% of itself, and typically moves a centre by 0.1 eV, or by 0.3 for an early metal's d and 0.7 for a metal's p."}, "notes": ["Our DFT code projects the states on free atoms' orbitals, made orthogonal by Löwdin's method, and our own script averages over energy, so counts and shares are approximate.", "A shell's centre is the mean energy of the middle 80% of its filled states, over all its element's atoms, and its marks are the means around their 10% and 90% points. Its count includes its share of the bonds, so a formally empty shell has one too.", "Energies are from the valence-band top, and states are counted down to −12 eV. A shell may have gaps between its marks, so its centre is a mean and needn't be a level. Weight in a distant band can pull a mark far out, and the centre too.", "The shares of the highest filled and the lowest empty state are means over any states that are degenerate with them. Those within 0.3 eV can differ, since a flatter band nearby can outweigh that state.", "The rest of the states lies in shells that aren't named, such as most elements' outer s, or in no orbital, as between the atoms.", "The remaining notes are on the crystal's structure and ground state.", "In a crystal of molecules, the gap in r²SCAN+rVV10 was typically 35 to 45% narrower than by G₀W₀ in our tests."], "caution": "Some of these results are doubtful; see the notes after them.", "structure": {"cell": {"a": 6.906, "b": 7.979, "c": 8.539, "alpha": 64.02, "beta": 84.91, "gamma": 85.1}, "sites": [["C", "2i", 0.1748, 0.2686, 0.4638], ["C", "2i", 0.1951, 0.4401, 0.1463], ["C", "2i", 0.2007, 0.0911, 0.2866], ["C", "2i", 0.2454, 0.4397, 0.4705], ["C", "2i", 0.2615, 0.6046, 0.1669], ["C", "2i", 0.3193, 0.0537, 0.1471], ["H", "2i", 0.0163, 0.2725, 0.4642], ["H", "2i", 0.0366, 0.4432, 0.1465], ["H", "2i", 0.0443, 0.1029, 0.2703], ["H", "2i", 0.186, 0.4496, 0.5887], ["H", "2i", 0.2328, 0.9751, 0.4128], ["H", "2i", 0.2085, 0.7327, 0.0602], ["H", "2i", 0.2273, 0.1406, 0.5716], ["H", "2i", 0.2607, 0.439, 0.026], ["H", "2i", 0.3241, 0.9047, 0.1842], ["H", "2i", 0.4088, 0.2567, 0.2981], ["H", "2i", 0.405, 0.4285, 0.4705], ["H", "2i", 0.4215, 0.6006, 0.162], ["H", "2i", 0.4674, 0.0992, 0.1296], ["O", "2i", 0.1843, 0.6068, 0.3263], ["N", "2i", 0.2548, 0.2628, 0.2973], ["Cl", "2i", 0.2168, 0.1645, 0.935], ["Cl", "2i", 0.3048, 0.7478, 0.7115]], "relaxed_in": "r²SCAN+rVV10", "starting_structure": "a measured one from the Crystallography Open Database"}, "values": {"filled_shells": {"C 2p": {"electrons_per_atom": 2.8, "centre_eV": -5.16, "lower_mark_eV": -8.3, "upper_mark_eV": -2.6}, "H 1s": {"electrons_per_atom": 0.7, "centre_eV": -5.26, "lower_mark_eV": -9.9, "upper_mark_eV": -2.4}, "O 2p": {"electrons_per_atom": 4.5, "centre_eV": -3.46, "lower_mark_eV": -8.5, "upper_mark_eV": -0.4}, "N 2p": {"electrons_per_atom": 3.3, "centre_eV": -6.93, "lower_mark_eV": -10.8, "upper_mark_eV": -2.9}, "Cl 3p": {"electrons_per_atom": 5.4, "centre_eV": -1.22, "lower_mark_eV": -4.4, "upper_mark_eV": -0.2}}, "shares_within_0.3_eV_of_the_valence_band_top_percent": {"Cl 3p": 69, "O 2p": 16, "C 2p": 8, "H 1s": 4, "N 2p": 2, "the rest": 2}, "shares_within_0.3_eV_of_the_conduction_band_bottom_percent": {"C 2p": 35, "Cl 3p": 26, "H 1s": 7, "the rest": 31}, "shares_of_the_highest_filled_state_percent": {"Cl 3p": 54, "O 2p": 21, "C 2p": 11, "H 1s": 7, "N 2p": 5, "the rest": 2}, "shares_of_the_lowest_empty_state_percent": {"C 2p": 36, "Cl 3p": 23, "H 1s": 7, "N 2p": 1, "the rest": 34}}, "ground_state": {"method": "r²SCAN+rVV10", "program": "our DFT code", "energy_above_hull_meV_per_atom": 175, "magnetic_order": "none"}, "notes_on_the_results": {"notes": ["What a shell has below the lowest energy that is counted, as in the 2s bands of N, O and F, is left out, so its count can be short. That limit may run through a band here, so the marks and centres of N 2p may depend on it."]}, "run_times": {"this_property": ["Our DFT code, r²SCAN+rVV10 single point with density of states (46 atoms, 4×4×4 k-mesh, 8×8×8 k-mesh for the density of states): 2.2 min on 16 vCPUs (Intel Xeon)."]}}